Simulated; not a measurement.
{"formula": "LaGaIrO6", "space_group": "P-31c", "property": "band gap", "method": {"name": "HSE06, without phonons or spin–orbit coupling", "program": "dft", "known_error": "In our one test on a magnet of a 4d or 5d metal HSE06's gap was about 2 eV wider than the measured one, and in 44 magnetic insulators of 3d metals it missed by 0.7 eV on average."}, "notes": ["Whether the gap is direct is judged in the zone of the magnetic cell, which is twice as large as the crystal's primitive cell and folds its bands.", "Spin–orbit coupling, which is left out, may change this gap.", "The remaining notes are on the crystal's structure and ground state.", "The magnetic orders were compared without spin–orbit coupling, which is strong on Ir, and can change which is lowest.", "r²SCAN can choose the wrong magnetic order, or give one to a crystal that really has none."], "caution": "The crystal's structure or ground state is in some doubt; see the notes after the results.", "structure": {"cell": {"a": 5.153, "c": 10.382}, "sites": [["La", "2b", 0, 0, 0], ["Ga", "2c", "1/3", "2/3", 0.25], ["Ir", "2d", "2/3", "1/3", 0.25], ["O", "12i", 0.0078, 0.3747, 0.6465]], "relaxed_in": "r²SCAN", "starting_structure": "a calculated one from the Alexandria database"}, "values": {"band_gap_eV": 1.82, "gap_type": "indirect", "least_direct_gap_eV": 1.99, "band_gap_with_spin_orbit_eV": null}, "ground_state": {"method": "r²SCAN", "program": "dft", "energy_above_hull_meV_per_atom": 11, "band_gap_eV": 0.63, "band_gap_with_spin_orbit_eV": 0.62, "magnetic_order": "antiferromagnetic", "kind_of_order_is_decided_in_this_method": false}, "notes_on_the_results": {"notes": ["HSE06 with spin–orbit coupling isn't set up here for magnets. The change that the coupling makes in r²SCAN would leave a gap of 1.80 eV, but what it does to this partly filled shell there needn't hold in HSE06.", "The remaining notes are on the crystal's structure and ground state.", "The magnetic order is undecided, since the states that were compared may fill their orbitals differently."]}, "run_times": {"this_property": ["HSE06 single point with band energies (36 atoms, 16 k-points, bands at 6 k-points, spin-polarised): 2.1 min on 16 vCPUs (AMD EPYC)."]}}